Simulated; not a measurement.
{"material": "amorphous SiO₂", "defect": "Ta in place of Si", "method": "These results are calculated by density functional theory, in the hybrid HSE06 unless a key names another functional. The film is modelled by 6 periodic cells, with no surface, which were chosen from 12 for a low energy, a wide gap and few dangling bonds. First the learned potential PET-MAD-S 1.6 quenched them from the melt at about 80 K/ps, with springs to keep hot anions from pairing. r²SCAN then aged each by keeping whichever of over 100 local disturbances lowered it, and r²SCAN+rVV10 relaxed it to zero stress. Plain r²SCAN then relaxed its atoms once more. Each site is a random Si atom of a cell. The film only relaxes about the defect, and isn't melted or annealed with it, so an impurity that was there during growth may be bonded otherwise. Our plane-wave PAW DFT code relaxed each charge at fixed volume and spin, first in r²SCAN (500 eV) from distorted starts and from the neighbouring charges' structures, and then in HSE06 (450 eV) from the best of those, at the k-point (¼, ¼, ¼), with Γ too for the band edges. Spin–orbit coupling and zero-point motion are left out. Charged cells have Kumagai and Oba's correction, and vertical levels that of Gake et al., both in our own code, with the film's dielectric constants from perturbation theory in r²SCAN, at Γ in one to three of its cells.", "known_error": "In our tests, mostly on vacancies, H and main-group guests in oxides and nitrides, a site's thermodynamic level in HSE06 moved by 0.05 eV in VASP at the same structures (root mean square), by 0.2 in a cell four times as large, and by 0.2 with 60% more starts, which moved a mean of six sites by 0.1. Most hardly moved, and a few by 1 eV or more. Those starts moved HSE06's vertical levels by 0.4 eV, and formation energies in both HSE06 and r²SCAN by 0.2, apart from two sites in Si₃N₄. Where we compared them, HSE06's gaps of such cells lay from about 1.5 eV under measured ones (SiO₂ and AlN) to about 1 over (Nb₂O₅), so whether a level near an edge is in a real film's gap isn't settled.", "check_against_measurements": "In HSE06, eleven vertical levels in amorphous oxides were 0.9 eV from measured absorption, photoemission and detrapping energies (root mean square), which misses our bar of 0.6, though an absorption also has the attraction that these leave out. The error in a change was 1.2 eV, against 2.1 for predicting none. HSE06's thermodynamic levels in two silicate glasses failed against redox potentials in melts: under 80% of pairs were in order, and changes were worse than predicting none. A melt compensates each charge and these cells don't, and the errors follow the defect's charge, by about 1 eV for each unit.", "warnings": ["Some of these results are doubtful; see the notes after them."], "definitions": "A level is the Fermi level at which two relaxed charges are equal in energy, whatever barrier lies between them. A vertical level keeps the atoms of its first charge, and has no attraction between electron and hole. Each method's edges are its own highest filled and lowest empty levels of the same cell with nothing added. They can be tail states, and they and the film's own traps can lie on the miscoordinated atoms that a fast quench leaves. U is the level at which a charge gains an electron less that at which it loses one. It is given only at sites where every carrier is on or beside the defect, and the spin on the Ta changes in both steps with no bond between anions made or broken, so its mean needn't be the difference of the mean levels. A carrier counts as spread if under about half of it lies in a sphere of 15 atoms' volume. So small a cell can't hold a shallow, hydrogen-like state. A state with no unpaired electron is spin-restricted. Each method has its own state of each charge, which is the lowest that it found, except that one with a spread carrier has to be 0.7 eV lower to count, and one with a carrier trapped elsewhere 0.5 eV. Charges that weren't tried can be lower, as the film itself can trap further carriers. A bond is any contact within 0.45 Å of the covalent radii's sum that no third atom bridges at over 80°. Formation energies have the Fermi level at the method's own valence edge, and exchange atoms with bcc Ta and Si. They leave out what the glass itself gained, where undoing the defect shows a gain. If the Ta held all the change, its formal valence would be the charge plus 4. An atom's spin or share is that in its Voronoi cell.", "charges_tried": ["+1", "0", "−1"], "site": "6 of 6", "place_angstrom": [-0.07, 6.61, 6.78], "bonds_of_the_Si_that_was_there_in_r2scan": "O at 1.62, O at 1.63, O at 1.63, O at 1.63 Å", "the_host_cells_atoms_by_number_of_bonds_in_r2scan": {"O": {"2": 72}, "Si": {"4": 36}}, "structure_before_relaxing_made_from_the_r2scan_host": {"lattice_angstrom": [[11.895, -0.315, -0.535], [-0.315, 11.763, -0.245], [-0.535, -0.245, 11.568]], "positions_angstrom": {"O1": [7.01, 2.31, 7.44], "O2": [3.79, 7.68, 5.48], "O3": [6.27, 6.72, 5.61], "O4": [5.13, 6.77, 0.76], "O5": [3.93, 9.84, 2.13], "O6": [6.2, 2.15, 0.77], "O7": [4.77, 0.91, 2.58], "O8": [8.99, 0.63, 6.83], "O9": [10.83, 5.07, 5.82], "O10": [11.4, 1.51, 8.77], "O11": [4.18, 3.23, 3.4], "O12": [0.66, 2.2, 5.0], "O13": [10.05, 10.08, 6.47], "O14": [0.04, 6.63, 8.41], "O15": [2.13, 10.5, 0.28], "O16": [8.41, 5.44, 6.81], "O17": [2.08, 1.24, 6.97], "O18": [3.14, 10.77, 6.29], "O19": [2.69, 3.73, 0.5], "O20": [10.22, 3.77, 8.01], "O21": [8.09, 3.7, -0.16], "O22": [11.34, 9.87, 0.41], "O23": [8.19, 1.07, -0.55], "O24": [7.39, 6.51, 1.95], "O25": [7.14, 1.1, 5.07], "O26": [2.71, 5.65, 10.67], "O27": [1.07, 5.8, 0.58], "O28": [11.13, 7.71, 5.82], "O29": [10.66, 0.18, 4.89], "O30": [2.34, 1.82, 2.39], "O31": [4.39, 5.68, 4.0], "O32": [10.57, 6.44, 10.13], "O33": [2.72, 7.92, 7.86], "O34": [10.15, 0.17, 10.63], "O35": [3.76, 1.35, 0.21], "O36": [8.92, 3.07, 5.81], "O37": [5.31, 3.92, 5.64], "O38": [3.78, 5.61, 7.1], "O39": [8.96, 4.37, 2.26], "O40": [5.44, 11.28, 0.52], "O41": [9.53, -0.34, 1.28], "O42": [0.64, 4.11, 9.96], "O43": [2.88, 8.02, 0.55], "O44": [6.59, 4.36, 3.34], "O45": [10.07, 8.13, 8.19], "O46": [5.7, 10.63, 5.77], "O47": [10.46, 4.79, 0.2], "O48": [4.04, 7.93, 10.1], "O49": [5.84, 2.22, 9.77], "O50": [2.49, 10.02, 9.41], "O51": [0.55, 3.34, 7.46], "O52": [8.44, 6.0, 4.28], "O53": [2.68, 3.6, 5.96], "O54": [6.37, 9.0, 1.28], "O55": [4.45, 3.1, 7.88], "O56": [3.46, 1.0, 4.77], "O57": [0.42, 8.62, 10.13], "O58": [10.0, 2.28, 0.91], "O59": [5.52, 7.82, 3.32], "O60": [1.1, 1.72, 0.12], "O61": [11.25, 7.17, 1.14], "O62": [8.12, 10.59, 4.76], "O63": [6.15, 10.86, 3.13], "O64": [8.51, 7.96, 6.07], "O65": [1.36, 9.08, 2.39], "O66": [5.13, 0.51, 7.88], "O67": [4.7, 9.65, 8.07], "O68": [0.16, 11.23, 9.79], "O69": [-0.16, 0.5, 3.05], "O70": [0.94, 11.39, 4.85], "O71": [10.65, 9.41, 2.6], "O72": [1.41, 6.48, 6.14], "Si73": [6.69, 2.12, 11.11], "Si74": [2.58, 0.16, 5.86], "Si75": [11.22, 7.31, 8.96], "Si76": [-0.22, 8.99, 2.05], "Si77": [2.59, 9.38, 1.37], "Si78": [11.45, 6.03, 0.0], "Si79": [4.05, 4.07, 6.67], "Si80": [5.48, 10.26, 1.8], "Si81": [9.93, 8.48, 6.62], "Si82": [5.12, 0.99, 1.01], "Si83": [1.14, 10.05, 10.3], "Si84": [6.65, 11.24, 4.6], "Si85": [9.39, 3.79, 0.82], "Si86": [8.01, 1.81, 6.27], "Si87": [10.57, 10.74, 1.59], "Si88": [7.88, 6.53, 5.71], "Si89": [9.61, 0.86, 0.18], "Si90": [4.62, 10.83, 6.95], "Si91": [1.51, 4.69, 11.2], "Si92": [9.32, 11.23, 5.64], "Si93": [5.01, 7.03, 4.63], "Si94": [6.11, 7.49, 1.82], "Si95": [2.91, 6.91, 6.63], "Si96": [7.85, 5.31, 2.94], "Si97": [2.47, 2.16, 0.8], "Si98": [-0.25, 3.35, 8.85], "Si99": [0.13, 0.71, 4.62], "Si100": [1.46, 2.62, 6.36], "Si101": [9.59, 4.33, 6.61], "Si102": [5.17, 4.27, 4.07], "Si103": [5.61, 2.02, 8.21], "Si104": [-0.3, 0.79, 10.53], "Si105": [3.52, 8.88, 8.88], "Si106": [3.64, 1.73, 3.36], "Si107": [3.45, 6.96, 11.27], "Ta108": [-0.07, 6.61, 6.78]}}, "gap_in_hse06_ev": 7.48, "gap_in_r2scan_ev": 6.37, "levels": [{"charges": "+1/0", "above_valence_edge_in_hse06_ev": 4.82, "below_conduction_edge_in_hse06_ev": 2.66, "above_valence_edge_in_r2scan_ev": 3.97}, {"charges": "0/−1", "above_valence_edge_in_hse06_ev": 5.69, "below_conduction_edge_in_hse06_ev": 1.8, "above_valence_edge_in_r2scan_ev": 4.74}], "vertical_levels": [{"from_charge": "+1", "to_charge": "0", "above_valence_edge_in_hse06_ev": 6.29, "below_conduction_edge_in_hse06_ev": 1.2}, {"from_charge": "0", "to_charge": "+1", "above_valence_edge_in_hse06_ev": 3.22, "below_conduction_edge_in_hse06_ev": 4.26}, {"from_charge": "0", "to_charge": "−1", "above_valence_edge_in_hse06_ev": 8.19, "below_conduction_edge_in_hse06_ev": -0.71, "notes_on_hse06": ["Here it lies within the conduction band."]}, {"from_charge": "−1", "to_charge": "0", "above_valence_edge_in_hse06_ev": 1.91, "below_conduction_edge_in_hse06_ev": 5.57}], "u_by_charge_in_hse06_ev": {"0": 0.87}, "states_in_hse06": [{"charge": "+1", "unpaired_electrons": 0, "lowest_of_the_charges_tried_at_fermi_levels": "below 4.82 eV", "formation_energy_in_r2scan_ev": -1.84, "correction_included_in_hse06_ev": 0.59, "bonds_of_the_added_Ta": "O at 1.83, O at 1.84, O at 1.85, O at 1.85 Å", "unpaired_electrons_tried_in_either_method": [0], "starts": {"HSE06": 1, "r²SCAN": 7}, "largest_force_ev_per_angstrom": 0.019, "relaxed_positions_of_atoms_that_moved_over_0.15_angstrom": {"O2": [4.0, 7.8, 5.46], "O9": [10.73, 4.89, 5.67], "O38": [3.95, 5.65, 7.08], "O72": [1.72, 6.49, 5.92], "Si95": [3.17, 6.96, 6.56], "Si101": [9.5, 4.22, 6.57], "Ta108": [0.03, 6.54, 6.67]}}, {"charge": "0", "unpaired_electrons": 1, "carriers": "on or beside the defect", "lowest_of_the_charges_tried_at_fermi_levels": "above 4.82 eV and below 5.69 eV", "formation_energy_in_r2scan_ev": 2.13, "bonds_of_the_added_Ta": "O at 1.91, O at 1.91, O at 1.92, O at 1.92 Å", "atoms_with_most_spin": [{"atom": "Ta108", "spin": 0.71}], "unpaired_electrons_tried_in_either_method": [1], "starts": {"HSE06": 1, "r²SCAN": 9}, "largest_force_ev_per_angstrom": 0.017, "relaxed_positions_of_atoms_that_moved_over_0.15_angstrom": {"O2": [4.1, 7.85, 5.5], "O3": [6.45, 6.74, 5.53], "O9": [10.84, 4.8, 5.68], "O13": [9.89, 10.22, 6.69], "O14": [-0.27, 6.57, 8.52], "O20": [10.17, 3.64, 7.94], "O28": [11.36, 8.11, 6.12], "O32": [10.38, 6.51, 10.28], "O36": [8.79, 3.06, 5.72], "O38": [3.9, 5.67, 7.04], "O45": [9.91, 8.21, 8.33], "O52": [8.55, 6.01, 4.18], "O59": [5.64, 7.79, 3.22], "O64": [8.72, 7.96, 5.98], "O72": [1.74, 6.63, 5.71], "Si75": [11.03, 7.31, 9.06], "Si81": [9.97, 8.63, 6.76], "Si88": [8.05, 6.55, 5.62], "Si93": [5.18, 7.09, 4.59], "Si95": [3.12, 6.99, 6.48], "Ta108": [0.07, 6.6, 6.63]}}, {"charge": "−1", "unpaired_electrons": 0, "carriers": "on or beside the defect", "lowest_of_the_charges_tried_at_fermi_levels": "above 5.69 eV", "formation_energy_in_r2scan_ev": 6.87, "correction_included_in_hse06_ev": 0.21, "bonds_of_the_added_Ta": "O at 1.86, O at 1.89, O at 1.90, O at 2.05, Si at 2.69 Å", "unpaired_electrons_tried_in_either_method": [0, 2], "starts": {"HSE06": 1, "r²SCAN": 13}, "largest_force_ev_per_angstrom": 0.04, "relaxed_positions_of_atoms_that_moved_over_0.15_angstrom": {"O2": [4.01, 7.82, 5.58], "O9": [10.67, 5.02, 5.48], "O14": [-0.1, 6.85, 8.04], "O15": [1.97, 10.4, 0.38], "O20": [10.26, 3.8, 7.86], "O22": [11.35, 9.47, 0.76], "O23": [8.21, 0.96, -0.38], "O28": [11.62, 7.34, 3.74], "O33": [2.84, 7.99, 7.93], "O41": [9.69, -0.41, 1.34], "O47": [10.41, 4.78, 0.05], "O49": [5.92, 2.06, 9.77], "O50": [2.51, 10.09, 9.54], "O57": [0.45, 8.63, 9.97], "O61": [11.2, 6.99, 1.24], "O65": [1.37, 8.91, 2.65], "O67": [4.73, 9.76, 8.2], "O69": [-0.04, 0.34, 3.09], "O70": [0.93, 11.33, 5.0], "O71": [10.53, 9.41, 2.93], "O72": [1.67, 6.7, 6.02], "Si75": [11.22, 7.34, 8.8], "Si76": [-0.29, 8.61, 2.72], "Si77": [2.42, 9.29, 1.49], "Si87": [10.65, 10.53, 1.72], "Si95": [3.09, 7.03, 6.68], "Si105": [3.54, 8.97, 9.0], "Ta108": [-0.21, 6.94, 5.99]}}], "notes_on_the_results": {"warnings": ["HSE06 often shares a hole between two O in silica, as at five of our six sites of Al there, where spin resonance finds it on one."]}}